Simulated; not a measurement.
{"formula": "MnSe2", "space_group": "Pa-3", "property": "relaxed structure and ground state", "method": {"name": "r²SCAN+D3", "program": "dft", "in_general": "The crystal is relaxed with density functional theory in a plane-wave PAW code, using r²SCAN+D3, with spin. That is r²SCAN, a meta-GGA functional, with the D3(BJ) correction for dispersion forces. DFT starts from a learned potential's guess (PET-MAD or PET-OMat) where that lies near the starting structure, and from the starting structure too where the guess goes far. A few collinear magnetic orders are tried wherever a moment survives, and the relaxation keeps the starting symmetry unless such an order lowers it. All this is at 0 K, for perfectly ordered crystals, without zero-point energy, spin–orbit coupling or a Hubbard U. D3 adds an attraction between pairs of atoms, whose strength goes by their elements and their numbers of neighbours. It is used with Becke–Johnson damping and without its three-body term. D4 has one, but its pair terms differ too, since they depend on charges and have other fitted numbers. In the binding between layers, chains or molecules, that difference outweighed the triples in about half of 38 crystals that we compared. For some elements the pairs' strength can change abruptly with the number of neighbours, which put steps of up to 75 meV per atom in the energies of their measured crystals as we scaled the cells. Such steps turned up with Cr, Mn, Fe, Co, Ni, Ge, Mo, Tc, Ru, Pd, In, Sn, W, Re, Tl and Pb, though seldom with some of them."}, "notes": ["The dispersion term of r²SCAN+D3 can change abruptly with an atom's number of neighbours. As we scaled measured crystals' cells, this put steps of up to 75 meV per atom in the energies of some with Mn. We didn't check this crystal or its elements' references for such a step. One could make its cell and energy wrong."], "caution": "Some of these results are doubtful; see the notes after them.", "values": {"volume_Å3_per_atom": 21.39, "density_g_per_cm3": 5.51, "formation_energy_eV_per_atom": -0.675, "band_gap_eV": 0.68, "least_direct_gap_eV": 0.9, "magnetic_order": "antiferromagnetic", "net_spin_moment_μB_per_formula_unit": 0.0, "largest_atomic_spin_moment_μB": 4.31}, "structure": {"cell": {"a": 6.355}, "sites": [["Mn", "4a", 0, 0, 0], ["Se", "8c", 0.3918, 0.3918, 0.3918]], "relaxed_in": "r²SCAN+D3", "starting_structure": "a measured one from the Crystallography Open Database", "before_relaxation": {"space_group": "Pa-3", "cell": {"a": 6.417}, "sites": [["Mn", "4a", 0, 0, 0], ["Se", "8c", 0.393, 0.393, 0.393]]}}, "measured": ["Measured at an unlisted temperature: a = 6.417 Å (Elliott, Journal of the American Chemical Society, 1937; COD 1010097). Cells that old were often given in kX units, and so may be 0.2% too short. The relaxed volume is 2.9% smaller. In the measured cell, the relaxed fractional coordinates put every atom within 0.02 Å of its measured place."], "notes_on_the_results": {"notes": ["Relaxed MnSe₂: space group Pa-3, 12 atoms in the primitive cell, 21.39 Å³ per atom, 5.51 g/cm³", "Neighbours: Mn has 6 Se at 2.67 Å [MnSe₆ octahedron, angles 86 to 94°]. Se has 1 Se at 2.38 Å and 3 Mn at 2.67 Å.", "DFT ends in this structure both from the starting structure and from a learned potential's guess.", "Formation energy: −0.675 eV per atom, from antiferromagnetic δ-Mn (space group Im-3m, not its usual form) and trigonal Se (space group P3_121).", "D3's coefficients for Mn aren't steady in this crystal. As its lengths go from 85% to 102%, their change moves D3's energy by 60 meV per atom, by the program s-dftd3. In our tests of HSE06+D3, crystals in which it moved by over 8 meV per atom typically came out 2% larger in volume than in r²SCAN+rVV10, and others 3% smaller. So this cell and its energy may be false.", "Magnetism: antiferromagnetic, with no net moment. Spins are opposed in 2/3 of the Mn–Mn pairs at 4.49 Å and in 1/3 at 6.35 Å. The moments within atomic spheres, whose radii are about 0.4 of each atom's shortest bond and so grow with it, are Mn ±4.31 μB.", "This is the lowest state found from 11 collinear starts. On one structure close to the final one, rougher runs with fewer k-points give the states these energies in meV per Mn, by the share of Mn–Mn pairs that are opposed: this order (2/3 at 4.49 Å and 1/3 at 6.35 Å), −125; 2/3 at 4.49 Å and none at 6.35 Å, −121; half at 4.49 Å and all at 6.35 Å, −104; 1/3 at 4.49 Å and 1/3 at 6.35 Å, −73; parallel, 0. With each relaxed and with the full k-points, this state lies 116 meV per Mn below parallel spins. In the list, the state at 0 is a metal.", "This order shifts atoms by up to 0.01 Å, which is averaged out in the structure above. Before that averaging, Mn has 6 Se at 2.66 to 2.69 Å.", "Band gap (r²SCAN+D3): 0.68 eV, indirect. The least direct gap is 0.90 eV. That is in the zone of the magnetic cell, which is twice as large as the crystal's primitive cell and folds its bands."], "on_the_method": {"caveats": ["D3's coefficients for Mn aren't steady in this crystal. As its lengths go from 85% to 102%, their change moves D3's energy by 60 meV per atom, by the program s-dftd3. In our tests of HSE06+D3, crystals in which it moved by over 8 meV per atom typically came out 2% larger in volume than in r²SCAN+rVV10, and others 3% smaller. So this cell and its energy may be false.", "D3's coefficients change steeply with this crystal's size, which may have given it a false cell, energy, modulus or magnetic order."]}}, "run_times": {"this_calculation": ["r²SCAN+D3 single point, 5 runs (12 atoms, spin-polarised): from 6 s (54 k-points) to 10 s (128 k-points, light settings) on 4 vCPUs (AMD EPYC), summing to 42 s.", "r²SCAN+D3 single point, 28 runs (spin-polarised): from 5 s (12 atoms, 128 k-points, light settings) to 60 s (24 atoms, 72 k-points) on 16 vCPUs, summing to 7.5 min.", "r²SCAN+D3 relaxation, 9 runs (spin-polarised): from 7 s (12 atoms, 250 k-points, 2 steps) to 2.6 min (24 atoms, 48 k-points, 6 steps) on 16 vCPUs, summing to 5.7 min.", "r²SCAN+D3 relaxation (12 atoms, 54 k-points, spin-polarised, 2 steps): 8 s on 4 vCPUs (AMD EPYC).", "r²SCAN+D3 single point with band energies, 2 runs (24 atoms, 72 k-points, spin-polarised): 38 s (bands at 25 k-points) and 57 s (bands at 71 k-points) on 16 vCPUs (AMD EPYC).", "s-dftd3, D3 dispersion energies at several volumes (12 atoms): 1 s on 4 vCPUs (AMD EPYC).", "Together these used 4.0 vCPU-hours."]}}